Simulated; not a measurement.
{"formula": "GdRuO3", "space_group": "Pnma", "property": "altermagnetism and spin splitting", "method": {"name": "r²SCAN", "program": "dft", "known_error": "Its classing of a given order agreed with a second analysis for all 137 antiferromagnets in our tests, and r²SCAN overstated the largest splitting by 40% in the one metal that we set against photoemission (Yang et al., arXiv:2405.12575)."}, "notes": ["These values belong to the calculated collinear order, which may well not be the real one, and another order would have others.", "The remaining notes are on the crystal's structure and ground state.", "r²SCAN can choose the wrong magnetic order, or give one to a crystal that really has none."], "caution": "The crystal's structure or ground state is in some doubt; see the notes after the results.", "values": {"is_altermagnet": true, "largest_spin_moment_within_a_sphere_μB": 6.84, "wave_type": "d", "mean_splitting_in_the_top_1_eV_of_filled_states_eV": 0.016, "mean_splitting_in_the_bottom_1_eV_of_empty_states_eV": 0.006, "largest_splitting_in_those_filled_states_eV": 0.135, "is_clearly_below_other_sorts_of_order": false, "best_other_order_less_best_altermagnet_meV_per_magnetic_atom": null}, "structure": {"cell": {"a": 5.944, "b": 7.57, "c": 5.205}, "sites": [["Gd", "4c", 0.0794, 0.25, 0.4679], ["Ru", "4a", 0, 0, 0], ["O", "4c", 0.4464, 0.25, 0.6222], ["O", "8d", 0.1898, 0.555, 0.6795]], "relaxed_in": "r²SCAN", "starting_structure": "a guess, made by putting other elements into another crystal's structure, and relaxing or resizing it with learned potentials"}, "ground_state": {"method": "r²SCAN", "program": "dft", "energy_above_hull_meV_per_atom": 65, "magnetic_order": "antiferromagnetic", "kind_of_order_is_decided_in_this_method": false}, "notes_on_the_results": {"notes": ["In the calculated order, Ru spins are opposed in all of the Ru–Ru pairs at 3.78 Å and in none at 3.95 Å. In the calculated order, Gd spins are opposed in all of the Gd–Gd pairs at 3.74 Å and in all at 3.92 Å. The real crystal's pattern can be another.", "It is an altermagnet, of d-wave type. No translation or inversion takes one spin's atoms to the other's, but a twofold screw rotation does. So the two spins' bands are split, with a sign that changes across two surfaces through Γ. Of the orders that were searched, the best that isn't an altermagnet came out no higher than it. That compares the best order of each sort on the structure and k-points of the search's rougher runs, and so leaves out what each gains by relaxing. An order that alternates from cell to cell is no altermagnet. For each of the 7 distinct ways to double the cell, the one that is most like this order was also run, with no atom moved from this order's own relaxed structure. The lowest of those, which alternates across the (100) planes, lies 1.8 meV per Gd or Ru atom higher.", "The splittings leave out spin–orbit coupling, and are between each band and the same band of the other spin at its k-point. A mean splitting is over a mesh of 1,009 k-points that is skewed to keep off the planes where symmetry allows no splitting. The largest splitting found in the top 1 eV of the filled states is 0.14 eV, between −0.60 and −0.46 eV from the valence top, at a point near k = (0.13, 0.32, 0.22). Bands are paired in order of energy, which understates a splitting where they cross. Here k is in the reciprocal axes of the conventional cell.", "The remaining notes are on the crystal's structure and ground state.", "The magnetic order is undecided, since the lowest states are too close to rank with confidence.", "In its magnetic order, a distortion shifts atoms by up to 0.01 Å, which is averaged out in the structure that is given.", "Without a U, the gap in r²SCAN of a compound with moments on an open d shell can be several times too narrow.", "The ground state leaves out spin–orbit coupling, which is strong on Ru, and can change or remove the moments, and with them the order and any gap."]}, "run_times": {"this_property": ["r²SCAN single point with band energies (20 atoms, 400 k-points, bands at 504 k-points, spin-polarised): 2.3 min on 16 vCPUs (AMD EPYC).", "r²SCAN single point, 8 runs (spin-polarised): from 23 s (20 atoms, 96 k-points) to 78 s (40 atoms, 48 k-points) on 16 vCPUs (AMD EPYC), summing to 5.5 min.", "Together these used 2.1 vCPU-hours."]}}